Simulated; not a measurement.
{"material": "amorphous SiO₂/largely crystalline HfO₂ with an oxide layer of 75% W and 25% Lu", "family": "dipole layers between amorphous silica and largely crystalline hafnia", "design": {"dopant": "Lu", "codopant": "W", "share": 75}, "added_cations_1e14_per_cm2": {"Lu": 1.81, "W": 5.44}, "method": "Learned potentials made this structure. NEP89 quenched the two films, and PET-MAD relaxed them, and then, with every mass set to 25 u, melted the middle of the stack at 5000 K, held it at 3200 K for 4.5 ps, cooled it to 1400 K in 9 ps and then to 100 K, and relaxed it. r²SCAN at 500 eV (PAW, Γ point, dipole correction) then relaxed it for up to 12 steps, towards 0.12 eV/Å. Atoms tagged 0 stayed where the potentials put them, and those tagged 2 moved as one body. The undoped stacks' and crystalline oxides' values were calculated beforehand in the DFT code, with the same PAW files. A threshold shift is the vacuum step of a blank, which is the same stack with a layer of HfO₂, less this stack's.", "check_against_measurements": "This method missed its check: for six elements, differences between mean shifts were 0.32 V off, where 0.25 was allowed and predicting no change gives 0.44. That supports a large change's direction, and not its size. The other quantities are unchecked. No measured shift was compared for Lu. No measured shift was compared for W.", "limits": "There is no silicon channel, gate metal or fixed charge, and the layer was put at the interface by hand. The potentials have no explicit long-range electrostatics. PET-MAD's energies favour large dipoles more than r²SCAN's do, so it probably exaggerates differences between layers. The slab's free faces can set its gap. The melt's height is fixed by an assumed volume for each oxide, which the added thickness mostly repeats.", "note": "This is one small glass. Its step scatters from glass to glass by 0.6 to 1.2 V, depending on the layer, so only the mean of many is a prediction. A state's shares are as the DFT code divides it among the atoms, and another division would give other shares.", "zero_of_the_shifts": "The blank only adds HfO₂ to HfO₂, which should shift nothing, yet its vacuum step lies 0.26 ± 0.05 V from that of the stack with no layer, for an unknown cause. So the zero of these shifts is unsure by about that much, and those from the blank were mostly more negative than the measured ones. This layer's mean shift is negative from the blank and positive from the stack with no layer, so the calculation doesn't show which way it moves a threshold.", "threshold_shift_of_all_cells_V": {"mean": -0.038, "standard_error": 0.074, "cells": 126, "mean_from_the_stack_with_no_layer": 0.243}, "r2SCAN": {"vacuum_step_hafnia_less_silica_eV": -1.694, "slab_gap_eV": 2.284, "highest_filled_state_shares": {"Si": 0.0, "O": 0.95, "Hf": 0.05, "W": 0.0, "Lu": 0.0}, "lowest_empty_state_shares": {"Si": 0.01, "O": 0.38, "Hf": 0.02, "W": 0.57, "Lu": 0.01}, "threshold_shift_V": 0.0, "largest_force_left_eV_per_angstrom": 0.063, "dopants": {"Lu": {"effective_coordination_number": 4.7, "oxygen_bond_angstrom": 2.153, "share_of_its_oxygens_on_Si": 0.33, "share_of_its_oxygens_on_Hf": 0.11}, "W": {"effective_coordination_number": 4.74, "oxygen_bond_angstrom": 1.841, "share_of_its_oxygens_on_Si": 0.31, "share_of_its_oxygens_on_Hf": 0.31}}, "Si_O_Si_bridges": 41, "oxygens_on_one_Si": 14, "O_O_bonds": 0}, "structure_from_the_learned_potentials": {"cell_angstrom": [10.5, 10.5, 30.0], "elements": "Si O O O O O Si O O O O O Si Si O Si O O O Si O O O Si O Si Si Si O O Si Si O Si Si Si O O O Si Si O Si O O Si O O O O O Si O Si O O O O Si O Si O Si O O O O O O O O O O O O O O O Hf Hf O O O O O Hf Hf Hf Hf O O O O O O O Hf O Hf Hf O Hf O Hf Hf O O O O O Hf O O O O O O Hf O O O Hf O O Hf Hf O Hf O O Hf O Hf Hf O Hf O O O O O O Hf Hf O O O O O W O O W O O W Lu O O O Lu O W O W O O O O O O O W", "tags": "11011111001111111000010010000111011000100000100000101010101000101110011111122212122121211121221121222221222111211212211212111112221221221112221111111111111111111111111111111", "positions_angstrom": [[1.769, 0.159, 17.354], [6.796, 6.863, 19.864], [5.498, 1.942, 7.625], [6.658, 4.443, 11.229], [3.829, 0.406, 12.23], [3.684, 7.91, 9.69], [2.523, 6.886, 9.255], [4.163, 7.957, 14.915], [8.62, 5.064, 6.525], [3.021, 6.167, 7.832], [2.069, 10.001, 14.128], [5.504, 2.112, 11.017], [5.062, 8.47, 10.32], [6.186, 3.138, 12.036], [2.102, 6.096, 10.638], [9.864, 4.312, 12.707], [7.774, 6.796, 11.53], [2.45, 4.68, 5.622], [6.457, 4.384, 7.854], [3.416, 8.642, 6.086], [3.221, 0.674, 7.265], [8.118, 5.702, 9.157], [1.993, 8.897, 6.882], [6.089, 3.212, 6.803], [8.828, 4.495, 13.906], [8.752, 9.887, 7.147], [2.376, 6.126, 6.317], [6.188, 8.374, 7.637], [5.011, 3.895, 5.799], [3.539, 1.495, 9.679], [10.441, 1.533, 11.637], [4.484, 0.895, 10.851], [9.232, 0.253, 5.848], [7.925, 5.426, 10.748], [2.492, 0.659, 13.095], [0.744, 7.982, 7.409], [3.233, 3.182, 7.618], [9.786, 8.64, 7.32], [1.108, 7.623, 8.935], [7.53, 5.58, 7.641], [8.826, 3.444, 6.426], [0.48, 1.343, 7.465], [0.002, 1.269, 5.906], [3.533, 9.895, 5.056], [10.46, 2.825, 12.58], [3.462, 3.5, 6.018], [7.404, 2.807, 5.955], [4.726, 8.61, 7.02], [8.807, 0.345, 8.467], [3.287, 2.171, 5.112], [1.278, 7.464, 14.327], [3.953, 1.818, 8.167], [9.231, 0.587, 12.152], [2.821, 0.724, 5.659], [1.345, 0.814, 11.978], [9.991, 2.781, 5.499], [9.83, 9.393, 13.956], [9.069, 2.975, 7.968], [4.336, 2.609, 14.44], [6.768, 6.92, 7.219], [9.789, 1.638, 8.526], [0.836, 6.633, 6.479], [7.88, 0.792, 13.055], [7.237, 9.408, 6.973], [5.159, 10.072, 10.297], [10.315, 1.814, 10.046], [2.824, 8.052, 12.419], [3.229, 7.18, 5.405], [1.272, 0.677, 5.145], [9.261, 4.642, 11.24], [7.398, 2.291, 12.67], [6.231, 8.191, 9.245], [1.061, 9.03, 21.08], [1.164, 5.296, 21.392], [8.966, 1.931, 21.286], [10.088, 5.427, 24.895], [2.03, 5.433, 24.934], [7.598, 3.685, 23.126], [2.477, 8.918, 19.565], [0.882, 0.178, 24.515], [1.008, 1.795, 20.922], [10.125, 3.677, 22.938], [2.032, 8.927, 24.934], [5.86, 6.151, 13.879], [4.832, 5.439, 24.876], [10.35, 0.139, 20.821], [3.463, 8.932, 23.4], [0.077, 3.7, 20.694], [5.061, 7.298, 20.781], [6.24, 1.952, 20.987], [4.834, 1.938, 24.878], [3.682, 8.838, 21.284], [10.124, 7.179, 22.938], [4.873, 7.184, 22.917], [3.669, 0.216, 19.477], [6.512, 0.101, 19.328], [8.716, 5.435, 23.422], [6.617, 4.075, 19.61], [8.715, 1.935, 23.422], [0.883, 7.18, 24.516], [7.601, 7.187, 23.126], [6.123, 0.187, 24.51], [4.832, 8.936, 24.874], [4.514, 8.245, 16.959], [0.884, 3.679, 24.517], [2.344, 0.179, 23.116], [4.872, 3.682, 22.921], [3.923, 6.04, 17.134], [8.752, 7.762, 18.538], [4.247, 5.459, 21.15], [6.125, 3.686, 24.509], [1.396, 3.638, 19.247], [5.402, 10.044, 16.611], [7.272, 5.437, 24.939], [3.688, 2.134, 21.157], [2.347, 3.682, 23.119], [10.088, 8.935, 24.894], [2.425, 1.976, 19.419], [1.443, 7.254, 19.305], [2.034, 1.928, 24.934], [7.927, 9.655, 16.596], [6.125, 7.187, 24.506], [9.23, 5.662, 20.721], [9.067, 3.542, 19.196], [8.044, 5.391, 19.099], [7.689, 9.0, 19.808], [6.213, 8.968, 21.208], [3.464, 1.932, 23.402], [7.275, 1.938, 24.944], [7.597, 0.188, 23.128], [5.03, 3.637, 20.792], [7.272, 8.938, 24.94], [3.463, 5.434, 23.402], [5.112, 0.194, 20.8], [2.344, 7.182, 23.115], [8.715, 8.938, 23.42], [8.985, 8.924, 21.292], [2.494, 1.57, 17.383], [4.116, 3.477, 18.75], [4.871, 0.185, 22.921], [10.092, 1.929, 24.89], [10.123, 0.175, 22.935], [0.363, 6.974, 20.92], [7.774, 1.92, 19.627], [6.093, 4.378, 16.742], [0.637, 10.478, 16.237], [7.093, 9.922, 12.831], [10.146, 8.108, 16.319], [5.446, 1.692, 15.196], [8.323, 7.786, 16.703], [0.695, 5.241, 12.951], [2.673, 9.263, 17.301], [4.4, 4.358, 17.151], [4.306, 7.941, 18.972], [5.274, 7.815, 11.8], [6.791, 0.635, 16.136], [7.43, 5.307, 15.102], [6.43, 7.599, 16.912], [8.346, 5.826, 17.036], [3.76, 3.66, 15.604], [8.348, 8.231, 12.801], [3.288, 5.753, 13.21], [4.43, 7.086, 13.349], [8.954, 0.197, 19.372], [1.491, 6.798, 12.306], [5.13, 3.428, 13.275], [7.225, 1.764, 17.396], [1.172, 0.067, 18.926], [2.941, 1.957, 13.974], [0.046, 7.696, 11.923], [7.964, 0.961, 14.718], [8.146, 7.336, 14.844], [0.655, 9.022, 14.977]]}, "structure_after_r2SCAN": {"cell_angstrom": [10.5, 10.5, 30.0], "elements": "Si O O O O O Si O O O O O Si Si O Si O O O Si O O O Si O Si Si Si O O Si Si O Si Si Si O O O Si Si O Si O O Si O O O O O Si O Si O O O O Si O Si O Si O O O O O O O O O O O O O O O Hf Hf O O O O O Hf Hf Hf Hf O O O O O O O Hf O Hf Hf O Hf O Hf Hf O O O O O Hf O O O O O O Hf O O O Hf O O Hf Hf O Hf O O Hf O Hf Hf O Hf O O O O O O Hf Hf O O O O O W O O W O O W Lu O O O Lu O W O W O O O O O O O W", "tags": "11011111001111111000010010000111011000100000100000101010101000101110011111122212122121211121221121222221222111211212211212111112221221221112221111111111111111111111111111111", "positions_angstrom": [[2.092, 0.732, 17.123], [7.164, 7.489, 19.712], [5.498, 1.942, 7.625], [6.86, 4.67, 11.126], [4.132, 0.725, 12.241], [3.738, 8.017, 9.623], [2.584, 6.951, 9.237], [4.449, 8.374, 14.772], [8.62, 5.064, 6.525], [3.021, 6.167, 7.832], [2.454, 10.242, 14.063], [5.718, 2.293, 10.773], [5.107, 8.591, 10.262], [6.36, 3.327, 11.83], [2.264, 6.194, 10.659], [10.086, 4.519, 12.627], [8.023, 7.023, 11.482], [2.45, 4.68, 5.622], [6.457, 4.384, 7.854], [3.416, 8.642, 6.086], [3.221, 0.674, 7.265], [8.217, 5.81, 9.092], [1.993, 8.897, 6.882], [6.089, 3.212, 6.803], [9.029, 4.717, 13.804], [8.752, 9.887, 7.147], [2.376, 6.126, 6.317], [6.188, 8.374, 7.637], [5.011, 3.895, 5.799], [3.584, 1.578, 9.7], [10.65, 1.689, 11.58], [4.675, 1.074, 10.779], [9.232, 0.253, 5.848], [8.132, 5.642, 10.698], [2.767, 0.952, 13.062], [0.744, 7.982, 7.409], [3.233, 3.182, 7.618], [9.786, 8.64, 7.32], [1.14, 7.643, 8.936], [7.53, 5.58, 7.641], [8.826, 3.444, 6.426], [0.48, 1.343, 7.465], [0.002, 1.269, 5.906], [3.533, 9.895, 5.056], [10.598, 3.001, 12.486], [3.462, 3.5, 6.018], [7.404, 2.807, 5.955], [4.726, 8.61, 7.02], [8.807, 0.345, 8.467], [3.287, 2.171, 5.112], [1.511, 7.732, 14.265], [3.953, 1.818, 8.167], [9.432, 0.722, 12.063], [2.821, 0.724, 5.659], [1.584, 1.05, 11.965], [9.991, 2.781, 5.499], [10.203, 9.708, 13.844], [9.069, 2.975, 7.968], [4.559, 2.973, 14.308], [6.768, 6.92, 7.219], [9.789, 1.638, 8.526], [0.836, 6.633, 6.479], [8.074, 1.023, 12.927], [7.237, 9.408, 6.973], [5.226, 10.191, 10.222], [10.433, 1.876, 9.99], [3.047, 8.24, 12.308], [3.229, 7.18, 5.405], [1.272, 0.677, 5.145], [9.498, 4.892, 11.165], [7.579, 2.477, 12.448], [6.287, 8.248, 9.234], [1.49, 9.702, 20.911], [1.558, 6.016, 21.119], [9.393, 2.584, 21.076], [10.535, 6.11, 24.678], [2.478, 6.116, 24.717], [8.046, 4.368, 22.909], [2.861, 9.57, 19.374], [1.33, 0.861, 24.298], [1.432, 2.455, 20.703], [10.573, 4.36, 22.72], [2.48, 9.61, 24.717], [6.073, 6.404, 13.869], [5.28, 6.122, 24.659], [10.766, 0.805, 20.607], [3.911, 9.615, 23.183], [0.515, 4.383, 20.476], [5.454, 7.948, 20.589], [6.653, 2.614, 20.794], [5.282, 2.622, 24.661], [4.111, 9.528, 21.068], [10.572, 7.862, 22.721], [5.321, 7.867, 22.7], [4.068, 0.859, 19.236], [6.904, 0.766, 19.121], [9.163, 6.118, 23.205], [6.997, 4.707, 19.39], [9.163, 2.618, 23.205], [1.331, 7.863, 24.3], [8.049, 7.87, 22.91], [6.571, 0.87, 24.292], [5.28, 9.619, 24.657], [4.821, 8.749, 16.791], [1.332, 4.362, 24.3], [2.792, 0.862, 22.899], [5.32, 4.365, 22.704], [4.249, 6.547, 16.93], [9.097, 8.29, 18.395], [4.643, 6.11, 20.958], [6.573, 4.369, 24.292], [1.823, 4.287, 19.016], [5.749, 10.534, 16.506], [7.72, 6.12, 24.722], [4.102, 2.772, 20.94], [2.795, 4.365, 22.902], [10.536, 9.618, 24.677], [2.808, 2.598, 19.18], [1.759, 7.965, 19.055], [2.482, 2.611, 24.717], [8.274, 10.152, 16.505], [6.573, 7.87, 24.289], [9.583, 6.299, 20.61], [9.476, 4.208, 19.021], [8.427, 6.026, 18.963], [8.083, 9.66, 19.605], [6.627, 9.638, 20.987], [3.912, 2.615, 23.185], [7.723, 2.621, 24.727], [8.045, 0.871, 22.911], [5.422, 4.283, 20.582], [7.72, 9.621, 24.723], [3.911, 6.117, 23.185], [5.505, 0.861, 20.579], [2.792, 7.865, 22.898], [9.163, 9.621, 23.203], [9.42, 9.56, 21.056], [2.802, 2.157, 17.134], [4.51, 4.017, 18.542], [5.319, 0.868, 22.704], [10.54, 2.612, 24.673], [10.571, 0.858, 22.718], [0.7, 7.677, 20.685], [8.177, 2.582, 19.439], [6.396, 4.861, 16.554], [0.942, 10.928, 16.052], [7.279, 10.153, 12.784], [10.491, 8.52, 16.263], [5.742, 2.166, 15.091], [8.63, 8.294, 16.564], [0.926, 5.402, 12.951], [3.036, 9.855, 17.102], [4.701, 4.86, 16.92], [4.64, 8.501, 18.782], [5.452, 7.969, 11.723], [7.107, 1.14, 16.017], [7.787, 5.744, 15.001], [6.747, 8.106, 16.758], [8.687, 6.342, 16.908], [4.049, 4.133, 15.389], [8.692, 8.558, 12.624], [3.468, 6.028, 13.292], [4.655, 7.338, 13.311], [9.345, 0.853, 19.176], [1.72, 6.98, 12.317], [5.264, 3.638, 13.009], [7.633, 2.328, 17.189], [1.543, 0.685, 18.719], [3.158, 2.255, 13.958], [0.293, 7.888, 11.872], [8.234, 1.317, 14.555], [8.478, 7.778, 14.708], [0.994, 9.346, 14.904]]}, "run_times": ["melt and quench of 2 cells with the learned potential PET-MAD, 64 runs (173 atoms): 2,756 to 6,761 s each on 4 vCPUs (AMD EPYC, Intel Xeon).", "r²SCAN relaxation, 127 runs (173 atoms): 136 to 1,190 s each on 16 vCPUs (AMD EPYC, Intel Xeon).", "HSE06 single point, 4 runs (173 atoms): 491 to 932 s each on 16 vCPUs (AMD EPYC, Intel Xeon)."]}